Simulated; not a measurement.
{"formula": "CaCO3", "space_group": "Pnma", "property": "the electronic and static permittivities, Born charges and optical vibrations at Γ", "method": {"name": "the dielectric response, starting from the crystal as relaxed in LDA", "program": "our DFT code", "run_in": "LDA", "as_run": ["Our DFT code calculated the response to a field and the vibrations at Γ by perturbation theory in LDA, for the relaxed crystal."], "by_quantity": ["birefringence: LDA, of the electrons alone, at long wavelengths; in size", "refractive index: LDA, of the electrons alone, at long wavelengths"], "in_general": "Perturbation theory gives the electronic permittivity and, except in most magnets, the Born charges. Where it can't take the ground state's functional, another stands in. Harmonic vibrations give the ions' part. Against measurements, r²SCAN's electronic permittivity was typically 5% off (HSE06's 2%), at worst 31% high or 66% low, and the top frequency 3%. Across 120 crystals, r²SCAN's static permittivity was typically 4% off below 20, and 21% above. Our DFT code gives the electrons' response and force constants. A repeat uses VASP. Our own scripts take slopes where runs give only forces or Berry phases, impose symmetry and sum rules, find the modes, and apply Gonze and Lee's formulas."}, "notes": ["Our DFT code calculated the response to a field and the vibrations at Γ by perturbation theory in LDA, for the relaxed crystal."], "structure": {"cell": {"a": 5.52, "b": 4.876, "c": 7.82}, "sites": [["Ca", "4c", 0.2399, 0.25, 0.0848], ["C", "4c", 0.0893, 0.25, 0.7376], ["O", "4c", 0.1008, 0.25, 0.5748], ["O", "8d", 0.091, 0.023, 0.8205]], "relaxed_in": "LDA", "starting_structure": "a measured one from the Crystallography Open Database"}, "values": {"electronic_permittivity": 3.03, "static_permittivity": 9.1, "refractive_index": 1.74, "birefringence": 0.179, "lowest_optical_vibration_at_Γ_in_cm⁻¹": 103, "highest_vibration_at_Γ_without_the_longitudinal_shift_in_cm⁻¹": 1603, "highest_vibration_at_Γ_with_the_longitudinal_shift_in_cm⁻¹": 1613}, "notes_on_the_results": {"notes": ["Electronic permittivity ε∞, with the ions held: 2.62 along a, 3.23 along b and 3.23 along c, with a mean of 3.03. Well below the gap and above the vibrations, the mean gives a refractive index of 1.740, and the birefringence is 0.179.", "Born charges in e, as means over directions: Ca +2.51, C +2.06 (principal values +0.49, +2.80 and +2.89), O1 −1.50 (principal values −2.31, −1.26 and −0.94), O2 −1.53 (principal values −2.35, −1.33 and −0.93).", "Static permittivity, with the ions free and the cell held: 6.86 along a, 12.1 along b and 8.48 along c, with a mean of 9.13. Of the 6.11 that the ions add to the mean, 1.75 comes from the vibration at 230 cm⁻¹ (kinetic energy 51% Ca and 44% O), 1.27 from that at 224 cm⁻¹ (62% Ca and 30% O) and 1.01 from that at 103 cm⁻¹ (90% O). The polar vibrations' mean frequency, weighted by what each adds and taken over inverse squares, is 183 cm⁻¹.", "Optical vibrations at Γ, without the longitudinal shift, run from 103 to 1603 cm⁻¹, and number 57. The lowest one's kinetic energy is 90% O, and the highest one's 71% C and 29% O. With the field that a long polar wave brings, the highest frequency in any direction is 1613 cm⁻¹."]}, "run_times": {"this_calculation": ["Our DFT code, LDA DFPT Γ-point phonons, permittivity and Born charges with their ground state (20 atoms, 54 k-points): 54 s on 16 vCPUs (AMD EPYC)."]}}